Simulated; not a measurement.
{"formula": "ScZrIrAg", "space_group": "F-43m", "property": "Bader charges", "method": {"name": "r²SCAN, with Bader's analysis of the density", "program": "our DFT code", "known_error": "In our tests on over 100 crystals, our DFT code's and VASP's mean charges of an element differed by 0.01 e in the median, and by about 0.3 e at most, in perchlorates, where our DFT code's match a calculation with all the electrons."}, "notes": ["A Bader charge is not an oxidation state: in a salt it's usually smaller, and in an alloy it also counts how the atoms share the space.", "Our own script averages the atoms' charges, and gives any maximum of the density on a bond between two like atoms of a non-metal or metalloid to those atoms.", "Electrons between the atoms, as in an electride, count as an atom's unless the density has a maximum there.", "The values leave out spin–orbit coupling."], "values": {"mean_charges_e": {"Sc": 1.61, "Zr": 1.61, "Ir": -2.27, "Ag": -0.94}, "mean_basin_volumes_Å3": {"Sc": 10.5, "Zr": 14.1, "Ir": 28.2, "Ag": 20.9}}, "structure": {"cell": {"a": 6.656}, "sites": [["Sc", "4a", 0, 0, 0], ["Zr", "4b", 0.5, 0.5, 0.5], ["Ir", "4c", 0.25, 0.25, 0.25], ["Ag", "4d", 0.75, 0.75, 0.75]], "relaxed_in": "r²SCAN", "starting_structure": "a calculated one from the Alexandria database"}, "ground_state": {"method": "r²SCAN", "program": "our DFT code", "energy_above_hull_meV_per_atom": 96, "magnetic_order": "none"}, "run_times": {"this_property": ["Our DFT code, r²SCAN single point with Bader charges (4 atoms, 14×14×14 k-mesh): 9 s on 4 vCPUs (AMD EPYC)."]}}